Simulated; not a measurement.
{"formula": "Ba2Pd3AgGe4", "space_group": "P-4m2", "property": "relaxed structure and formation energy", "method": {"name": "r²SCAN", "program": "dft", "known_error": "On alloys and other crystals with few anions or none in our tests, it missed measured formation enthalpies by 0.05 eV per atom and volumes by 1.5% on average. Its competing phases and elements may have used any of our builds. Put on one zero, their energies agreed within 0.13 meV per atom in nine of ten, but about one magnetic run in fifty ended in another state."}, "notes": ["A learned potential took the relaxation's first steps, and DFT finished it. No distortion of lower symmetry was looked for, except any that an order of spins or orbitals brings, so the crystal may be unstable against one.", "The hull is built from a list of measured and predicted phases of these elements, in the same method. Most of those were relaxed by a learned potential and then loosely by DFT, which in a few left the potential's cell as it was.", "In our tests the cohesive energies of 22 transition metals missed by 0.4 eV per atom on average, and a compound carries its elements' errors in proportion.", "The states at the Fermi level are averaged over about 0.1 eV.", "A label such as Pd1 counts that element's sites, in the structure's order.", "The formation energy is relative to bcc Ba, fcc Pd (ferromagnetic in r²SCAN, unlike the real metal; the moments lower that metal by about 10 meV per Pd atom), fcc Ag and diamond Ge.", "Our list of phases has no other structure of this formula, so none was compared."], "structure": {"cell": {"a": 4.552, "c": 10.386}, "sites": [["Ba", "2g", 0, 0.5, 0.2544], ["Pd", "1a", 0, 0, 0], ["Pd", "2g", 0, 0.5, 0.6194], ["Ag", "1b", 0.5, 0.5, 0], ["Ge", "1c", 0.5, 0.5, 0.5], ["Ge", "1d", 0, 0, 0.5], ["Ge", "2g", 0, 0.5, 0.8739]], "relaxed_in": "r²SCAN", "before_relaxation": {"source": "a calculated one from the Alexandria database", "space_group": "P-4m2", "cell": {"a": 4.567, "c": 10.536}, "sites": [["Ba", "2g", 0, 0.5, 0.2548], ["Pd", "1a", 0, 0, 0], ["Pd", "2g", 0, 0.5, 0.6213], ["Ag", "1b", 0.5, 0.5, 0], ["Ge", "1c", 0.5, 0.5, 0.5], ["Ge", "1d", 0, 0, 0.5], ["Ge", "2g", 0, 0.5, 0.8721]]}}, "values": {"formation_energy_eV_per_atom": -0.567, "energy_above_hull_meV_per_atom": 68, "cohesive_energy_eV_per_atom": 4.04, "band_gap_eV": 0.0, "states_at_fermi_level_per_eV_per_atom": 0.52, "unenhanced_sommerfeld_coefficient_mJ_per_K2_per_mol_of_atoms": 1.22, "density_g_per_cm3": 7.66, "volume_Å3_per_atom": 21.52, "magnetic_order": "none", "dimensions_of_bonding": 3, "is_polar": false, "nearest_neighbours_Å": {"Pd–Ge": 2.59, "Ag–Ge": 2.63, "Ba–Ge": 3.42}, "neighbours": {"Ba": "8 Ge (4 at 3.42 and 4 at 3.48 Å), 6 Pd (4 at 3.48 and 2 at 3.49 Å) and 2 Ag at 3.49 Å [1 more Ge at 3.95 Å]", "Pd1": "4 Ge at 2.63 Å, 4 Ag at 3.22 Å and 4 Ba at 3.49 Å", "Pd2": "5 Ge (4 at 2.59 and 1 at 2.64 Å) and 4 Ba at 3.48 Å", "Ag": "4 Ge at 2.63 Å, 4 Pd at 3.22 Å and 4 Ba at 3.49 Å", "Ge1 and Ge2": "4 Pd at 2.59 Å, 4 Ge at 3.22 Å and 4 Ba at 3.42 Å", "Ge3": "3 Pd (2 at 2.63 and 1 at 2.64 Å), 2 Ag at 2.63 Å and 4 Ba at 3.48 Å [1 more Ba at 3.95 Å]"}, "lowest_mixture_of_other_formulas": [{"formula": "BaPd2Ge2", "space_group": "Cmcm", "share_of_atoms": 0.7, "formation_energy_eV_per_atom": -0.717, "structure_is_from": "Alexandria"}, {"formula": "Ba2AgGe3", "space_group": "Fddd", "share_of_atoms": 0.12, "formation_energy_eV_per_atom": -0.621, "structure_is_by_analogy": true}, {"formula": "BaPdGe3", "space_group": "I4mm", "share_of_atoms": 0.1, "formation_energy_eV_per_atom": -0.585, "structure_is_from": "the Materials Project"}, {"formula": "Ag", "share_of_atoms": 0.08}], "energy_above_that_mixture_meV_per_atom": 68}, "notes_on_the_results": {"notes": ["No lower state came from starting with parallel or opposed spins."]}, "run_times": {"relaxation_and_ground_state": ["The learned potential PET-MAD, first guess at the structure, which DFT may not use (10 atoms): 11 s on 4 vCPUs (AMD EPYC).", "r²SCAN single point, 10 runs: from 12 s (10 atoms, 144 k-points, light settings) to 55 s (20 atoms, 72 k-points, spin-polarised, light settings) on 4 vCPUs (AMD EPYC), summing to 4.8 min.", "r²SCAN single point (20 atoms, 72 k-points, spin-polarised, light settings): 36 s on 16 vCPUs (AMD EPYC).", "r²SCAN relaxation (10 atoms, 192 k-points, 5 steps): 16 s on 16 vCPUs (AMD EPYC).", "r²SCAN single point with band energies (10 atoms, 196 k-points, bands at 121 k-points): 21 s on 16 vCPUs (AMD EPYC).", "Together these used 39 vCPU-minutes."]}}